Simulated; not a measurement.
{"formula": "WO3", "space_group": "P-42_1m", "property": "point defect", "of": {"defect": "Ta on W's site"}, "method": {"name": "DD-RSH-CAM supercell at one k-point, with the atoms held where r²SCAN left them after a search in PBEsol, and corrected for its size", "program": "VASP 6.6.1, with our DFT code for the band gap and the permittivities, and pydefect 0.10.1 for the correction", "known_error": "Four deep acceptors' levels were 0.4 to 1.2 eV deeper than measured."}, "notes": ["Charges from +3 to −1 were calculated, in a supercell of 64 atoms whose images lie 10.7 Å apart. There, at one mean-value k-point, away from Γ, VASP relaxed 14 defect structures with PBEsol, and then, with r²SCAN, the best at each charge that the defect held. A relaxation stops, often at its first step in the second functional, once it is predicted to gain under 4 meV more in the first or 8 meV in the second, and that gain is counted. One that runs out of steps may have up to 50 meV left. The size correction (after Kumagai and Oba) uses a static permittivity of 11 to 32 by axis.", "Where Ta has a partly filled d or f shell, its levels are less sure, since its structures and spins are r²SCAN's, and a hybrid too can misplace such a shell.", "Only the nearest neighbours are listed, so longer bonds may be left out.", "The remaining notes are on the crystal's structure and ground state.", "The gap in r²SCAN is typically 20 to 30% too narrow, by our tests."], "caution": "Some of these results are doubtful; see the notes after them.", "values": {"host_band_gap_eV": 3.39, "stable_charges": null, "transition_levels": [{"charges": "+2/-1", "above_valence_band_eV": null, "below_conduction_band_eV": null}]}, "structure": {"cell": {"a": 7.563, "c": 3.901}, "sites": [["W", "4e", 0.2309, 0.7309, 0.0599], ["O", "4e", 0.2437, 0.7437, 0.5093], ["O", "8f", 0.0057, 0.2509, 0.005]], "relaxed_in": "r²SCAN", "starting_structure": "a calculated one from the Materials Project"}, "ground_state": {"method": "r²SCAN", "program": "our DFT code", "energy_above_hull_meV_per_atom": 0, "magnetic_order": "none"}, "notes_on_the_results": {"notes": ["The perfect crystal gains by a distortion that a defect or a carrier set off in another calculation, so it is probably unstable at 0 K, and these numbers are for the undistorted form.", "VASP then ran DD-RSH-CAM on five of the defect's structures and on the perfect cell, with the atoms held. Those are the states that were stable in r²SCAN or might become so, and the hybrid hasn't tested any other charge. The valence-band top is the perfect cell's highest level, moved by r²SCAN's step from its k-point to the true top, and the gap of 3.4 eV is DD-RSH-CAM's by our DFT code. These values leave out spin–orbit coupling, which narrows the ground state's gap by 0.07 eV. DD-RSH-CAM's share of exact exchange falls from 100% at short range to 19% at long range, which is the inverse of the crystal's electronic permittivity, and is half way between at 0.4 Å. Where a band edge is made of d levels whose shell isn't full, DD-RSH-CAM's gap can be far too wide: by 1 to 3 eV in the monoxides from MnO to NiO (Liu et al., 2020, J. Phys.: Condens. Matter 32, 015502). In our tests it is 0.7 eV too wide in TiO₂, whose shell is empty, and in LiCoO₂, whose cobalt has no moment, it is 6.5 eV where HSE06 gives 4.2.", "The study in r²SCAN has these doubts. The closed shell at a charge of +1 came out unstable beside a stable open one, from whose structure it wasn't started. So a lower form or spin of it may have been missed, and its energy and levels aren't settled. The hybrid ran only on its structures, so a level beside a charge of +1 isn't settled here either.", "As the Fermi level rises through the gap, the defect's charge seems to go from +2 to −1. (+2/−1) isn't settled, and came out 1.47 eV above the valence-band top and 1.92 eV below the conduction-band bottom. It takes more than one electron at once (negative U), and there the charge +1 lies 0.38 eV higher and 0 lies 0.30 eV higher.", "Counting from the valence-band top, the study from r²SCAN's energies, in HSE06's gap of 2.5 eV, has (+2/−1) at 0.70 eV. That puts (+2/−1) 1.78 eV below HSE06's conduction-band bottom. Not all of that study's levels are settled.", "At a charge of −1, it has 6 O at 1.83 to 2.18 Å, where W had 6 O at 1.76 to 2.15 Å. At a charge of +2, with one unpaired electron and 89% of the atoms' spin on two O, it has 6 O at 1.85 to 2.16 Å, where W had 5 O at 1.76 to 2.01 Å, and lies 0.6 Å off the site, and one O atom has moved 1.5 Å off its site.", "At a charge of 0, DD-RSH-CAM leaves a force of 3.0 eV/Å, net of any in the perfect cell, on an atom of a localised state that misses being stable by 0.30 eV, so that state might gain up to some tenths of an eV by relaxing.", "Another form of this crystal is 4 meV per atom lower, so this one may be unstable to a distortion that this supercell can't hold."]}, "run_times": {"this_property": ["Our DFT code, r²SCAN DFPT permittivity and Born charges with their ground state (16 atoms, 72 k-points, further k-points of its own for the field's response): 33 s on 16 vCPUs (AMD EPYC).", "Our DFT code, RPA@r²SCAN dielectric matrix at one q-point with its ground state (16 atoms, 2 k-points, 931 empty bands, 150 eV screening cutoff): 13 s on 16 vCPUs (AMD EPYC).", "Our DFT code, DD-RSH-CAM single point (16 atoms, 54 k-points): 43 s on 16 vCPUs (AMD EPYC).", "Our DFT code, DD-RSH-CAM's screened stand-in single point with band energies (16 atoms, 54 k-points, bands at 1 k-point): 48 s on 16 vCPUs (AMD EPYC).", "Our DFT code, r²SCAN single point (16 atoms, 54 k-points): 10 s on 4 vCPUs (AMD EPYC).", "Our DFT code, HSE06 single point with band energies (16 atoms, 54 k-points, bands at 1 k-point): 31 s on 16 vCPUs (AMD EPYC).", "Our DFT code, r²SCAN single point with band energies (16 atoms, 108 k-points, bands at 4 k-points): 14 s on 4 vCPUs (AMD EPYC).", "Our DFT code, r²SCAN DFPT Γ-point phonons, permittivity and Born charges with their ground state (16 atoms, 72 k-points, further k-points of its own for the field's response): 56 s on 16 vCPUs (AMD EPYC).", "pydefect, finite-size charge corrections, 29 runs: 2 to 4 s each on 4 vCPUs (AMD EPYC), summing to 71 s.", "Its runs, timed or not, include those on the perfect crystal, and the semilocal search for the defect's structures."]}}